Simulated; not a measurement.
{"formula": "TlPbNpCl6", "space_group": "P-31c", "property": "effective masses", "method": {"name": "r²SCAN+rVV10 without spin–orbit coupling or phonons, as the bare bands' conductivity masses, averaged over each edge's carriers at 300 K", "program": "The DFT code and BoltzTraP2 26.3.1"}, "notes": ["A carrier's mass is the harmonic mean over directions.", "The distance to the next band is the least at one k-point, among the states within 0.1 eV of the edge.", "The masses are averaged over magnetic domains.", "A density-of-states mass is that of one band with both spins which would hold as many carriers.", "The moments are held in their order, which a real crystal may have lost at 300 K. Another order, even of nearly the same energy, can halve or double a heavy mass.", "Values are capped at 50 mₑ. A heavier mass is only rough, and the interpolation's noise can make it far too light.", "In reality an actinide's 5f bands are much changed by spin–orbit coupling and by correlation, which are left out, so the figures for any edge that is made of them are only a rough guide.", "The remaining notes are on the crystal's structure and ground state.", "A partly filled 5f shell has several states in r²SCAN, and a calculation can end in one that is up to 0.1 eV per atom above the lowest, with another gap and another ranking of the magnetic orders.", "The ground state's moments on neptunium are the spins alone, without the orbital moments that spin–orbit coupling brings. The real moments on neptunium, and their order, may be quite different, or they may vanish.", "r²SCAN puts the filled 5f levels of neptunium too high and the empty ones too low, so the real gap may be much wider than r²SCAN's, as it was by 1.5 to 2 eV in our tests of three dioxides.", "With spin–orbit coupling a gap in r²SCAN+rVV10 is usually too narrow, so it needn't be nearer the real one than the gap without.", "r²SCAN+rVV10 can choose the wrong magnetic order, or give one to a crystal that really has none."], "caution": "Some of these results are doubtful; see the notes after them.", "structure": {"cell": {"a": 7.432, "c": 12.584}, "sites": [["Tl", "2b", 0, 0, 0], ["Pb", "2c", "1/3", "2/3", 0.25], ["Np", "2d", "2/3", "1/3", 0.25], ["Cl", "12i", 0.014, 0.3732, 0.6284]], "relaxed_in": "r²SCAN+rVV10", "starting_structure": "a calculated one from the Alexandria database"}, "values": {"electron_mass_mₑ": "over 50", "electron_masses_by_direction_mₑ": {"in the ab plane": "over 50", "along c": "over 50"}, "electron_density_of_states_mass_mₑ": 13, "effective_density_of_conduction_states_at_300_K_per_cm3": 1.2e+21, "conduction_bottom_at": "M", "distance_to_the_next_conduction_band_of_its_spin_eV": 0.0, "distance_to_the_conduction_bottom_of_the_other_spin_eV": 0.63, "hole_mass_mₑ": "over 50", "hole_masses_by_direction_mₑ": {"in the ab plane": "over 50", "along c": "over 50"}, "hole_density_of_states_mass_mₑ": 18, "effective_density_of_valence_states_at_300_K_per_cm3": 1.9e+21, "valence_top_at": "M", "distance_to_the_next_valence_band_of_its_spin_eV": 0.0, "distance_to_the_valence_top_of_the_other_spin_eV": 1.82}, "ground_state": {"method": "r²SCAN+rVV10", "program": "dft", "energy_above_hull_meV_per_atom": 90, "magnetic_order": "ferromagnetic", "kind_of_order_is_decided_in_this_method": false}, "notes_on_the_results": {"notes": ["Electrons, whose edge lies at M: 62 mₑ in the ab plane and 98 along c, with a harmonic mean of 70. Their density-of-states mass, that of one band with both spins which would hold as many carriers as all their valleys do, is 13.4 mₑ. At the edge's own wavevector, the next band of its spin lies 0.02 eV higher. Among the states within 0.1 eV of the edge, that vertical distance falls to zero. The other spin's edge lies about 0.63 eV higher.", "Holes, whose edge lies at M: 210 mₑ in the ab plane and 140 along c, with a harmonic mean of 180. Their density-of-states mass, that of one band with both spins which would hold as many carriers as all their valleys do, is 17.9 mₑ. At the edge's own wavevector, the next band of its spin lies 0.03 eV lower. Among the states within 0.1 eV of the edge, that vertical distance falls to zero. The other spin's edge lies about 1.82 eV lower.", "The gap of these bands, 1.91 eV, is well under HSE06's, 3.68, so their edges may be other states than the real ones, or have other shapes.", "The interpolation failed our checks on a uniform k-mesh of 108 points, so these masses are from one of 726, with any finer points near the band edges.", "The remaining notes are on the crystal's structure and ground state.", "The magnetic order is undecided, since the lowest states are too close to rank with confidence.", "A distortion to a lower symmetry strains the crystal by up to 0.8% and shifts atoms by up to 0.04 Å, which is averaged out in the structure that is given."], "on_the_method": {"known_error": "We have no test on magnets or on bands as narrow as its electrons' and holes', whose masses depend strongly on the functional, and whose real carriers often hop as small polarons."}}, "run_times": {"this_property": ["r²SCAN+rVV10 single point with band energies, 15 runs (18 atoms, 75 k-points, spin-polarised): from 9.0 min to 23 min (both of those: bands at 320 k-points) on 16 vCPUs, summing to 3.8 h.", "BoltzTraP2, band interpolation and Boltzmann transport, 3 runs (18 atoms, 14 bands): from 5 s (56 irreducible k-points) to 7 s (781 irreducible k-points) on 4 vCPUs (AMD EPYC), summing to 17 s.", "Together these used 61 vCPU-hours."]}}